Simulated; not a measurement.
{"formula": "AlPS4", "space_group": "P-42c", "property": "point defect", "of": {"defect": "Be on Al's site"}, "method": {"name": "r²SCAN+rVV10 supercell at one k-point, searched from several starting structures in PBEsol, corrected for its size, and set against HSE06's band edges", "program": "VASP 6.6.1, with our DFT code for the band edges and the permittivity, and pydefect 0.10.1 for the correction", "known_error": "Twenty-four acceptors' levels were 0.26 eV from measured ones on average, and mostly too deep, and localised holes were up to 0.8 eV too deep; formation energies were 0.5 eV off for Schottky and Frenkel pairs, nearly all in halides, and a like calculation of neutral oxygen vacancies was 0.8 eV off."}, "notes": ["Charges from +1 to −1 were calculated, in a supercell of 48 atoms whose images lie 11.4 Å apart. There, at one mean-value k-point, away from Γ, VASP relaxed seven defect structures with PBEsol, and then, with r²SCAN+rVV10, the best at each charge that the defect held. A relaxation stops, often at its first step in the second functional, once it is predicted to gain under 4 meV more in the first or 8 meV in the second, and that gain is counted. One that runs out of steps may have up to 50 meV left. The size correction (after Kumagai and Oba) uses a static permittivity of 4.8 to 5.8 by axis.", "The remaining notes are on the crystal's structure and ground state.", "The gap in r²SCAN+rVV10 is typically 20 to 30% too narrow, by our tests."], "caution": "Some of these results are doubtful; see the notes after them.", "values": {"host_band_gap_eV": 3.73, "stable_charges": [0, -1], "further_charges_may_be_stable": true, "transition_levels": [{"charges": "0/-1", "above_valence_band_eV": 1.13, "below_conduction_band_eV": 2.6, "kind": "hole localised at the defect"}], "formation_energy_with_fermi_level_at_valence_band_top_eV": {"0": 1.02, "-1": 2.15}, "formation_energy_with_fermi_level_in_mid_gap_eV": 0.29, "growth_for_these_energies": {"favours_the_defect": "most", "chemical_potentials_from_elements_at_0_K_eV": {"Be": -2.46, "Al": -3.33}, "in_equilibrium_with": ["solid Al₂P₄S₁₃ (structure by analogy)", "solid BeS from the Materials Project", "solid P₂S₇ from the Materials Project"]}, "unpaired_electrons": {"0": 1, "-1": 0}}, "structure": {"cell": {"a": 5.678, "c": 8.967}, "sites": [["Al", "2a", 0, 0, 0.25], ["P", "2b", 0.5, 0, 0.25], ["S", "8n", 0.2042, 0.2764, 0.6235]], "relaxed_in": "r²SCAN+rVV10", "starting_structure": "a calculated one from the Materials Project"}, "ground_state": {"method": "r²SCAN+rVV10", "program": "our DFT code", "energy_above_hull_meV_per_atom": 0, "magnetic_order": "none"}, "notes_on_the_results": {"notes": ["Aligned by the mean electrostatic potential, HSE06's valence-band top lies 0.45 eV below r²SCAN+rVV10's, and its conduction-band bottom 0.34 eV above r²SCAN+rVV10's, whose gap is 2.94 eV with the supercell's settings. Unless it is said below, a deep level stays put while those edges move, so its depth changes by that edge's shift.", "At the level (0/−1) the hole is localised on a single S (one with 1 Be and 1 P neighbours). Its energy is taken from the orbital that it empties, in the distorted cell with that orbital filled, since r²SCAN would spread it out, and moves with the valence-band top from r²SCAN to HSE06. In our tests holes that spread this far over their neighbours came out 0.2 to 0.3 eV too deep in a cell of the usual size. It isn't known whether the defect can turn positive, since no starting structure put a second hole into the first one's distortion.", "At a charge of −1, it has 4 S at 2.13 Å, where Al had 4 S at 2.26 Å. At a charge of 0 the defect has the localised hole. 46% of its orbital is on one S, with 38% in all on four more S nearby. The first S's bond to P, of 2.02 Å, lengthens by 0.04 Å, and its bond to Be, of 2.13 Å, lengthens by 0.06 Å.", "The following capture's numbers are only for information, and aren't settled, since the carrier is loosely trapped, and in GaN such a one's emission came out 0.8 eV too low. At a charge of 0 the defect can capture an electron from the conduction-band bottom, which frees 2.60 eV. The atoms then move, by 2.2 amu^½ Å in mass-weighted distance, and give 0.26 eV to phonons, so the emission peaks at 2.34 eV. Of that relaxation, 0.10 eV is the correction for the cell's size, mostly for the ions' polarisation beyond it. The motion and its forces are only those within the cell. By the forces that set off that motion, the phonons' mean energy is 53 meV, and so the Huang–Rhys factor is 4.9. That makes the band 0.27 eV wide at half its height in the cold, and 0.31 eV at 300 K. The two states' parabolas cross 5.3 eV up, which is the classical barrier to capture without light. Any error in HSE06's gap passes into these energies.", "With the Fermi level less than 1.58 eV below the conduction-band bottom its energy is below zero, so it would form until it had pushed the Fermi level back.", "Only the nearest neighbours are listed, so longer bonds may be left out. HSE06 often makes so wide a gap too narrow, by a few tenths of an eV or, in the widest, by over 2 eV, so levels may lie further from one edge or both than is given, and one just inside the true gap may be missed. The edges' error also passes into the formation energies of charged states, and of those with a shallow or localised carrier."]}, "run_times": {"this_property": ["Our DFT code, r²SCAN single point, 2 runs (12 atoms): 7 s (36 k-points) and 13 s (150 k-points) on 4 vCPUs (AMD EPYC).", "Our DFT code, r²SCAN single point with band energies, 4 runs (12 atoms): from 8 s (64 k-points, bands at 4 k-points) to 15 s (36 k-points, bands at 44 k-points) on 4 vCPUs (AMD EPYC), summing to 43 s.", "Our DFT code, HSE06 single point with band energies (12 atoms, 32 k-points, bands at 2 k-points): 41 s on 16 vCPUs (AMD EPYC).", "Our DFT code, r²SCAN DFPT Γ-point phonons, permittivity and Born charges with their ground state (12 atoms, 36 k-points, further k-points of its own for the field's response): 16 s on 16 vCPUs (AMD EPYC).", "pydefect, finite-size charge corrections, 16 runs: 2 to 4 s each on 4 vCPUs (Intel Xeon), summing to 54 s.", "Its runs, timed or not, include those on the perfect crystal, and any on an element, but not those behind its hull of competing phases."]}}